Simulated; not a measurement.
{"subject": "Segregation of H as an interstitial to the (011) twin boundary of TiSi2 (C54)", "series": ["Guests as interstitials at the (011) twin boundary of TiSi2 (C54), in which the guest changes", "H as an interstitial at the grain boundaries of TiSi2 (C54), in which the boundary changes"], "method": "Plane-wave PAW r²SCAN, at a cutoff of 510 eV, with no spin–orbit coupling, zero-point energy or entropy. The periodic cell has 192 sites and one guest for every 1.13 nm² of the boundary, 11.2 Å from its images. Its size is fixed, and its second boundary, whose atoms are held, is 12.0 Å away. The learned potential PET-MAD proposed forms at the boundary from 65 starts. r²SCAN relaxed 8 of those forms, mostly the likeliest to be lowest. The perfect crystal, in a cell of 96 sites, was searched likewise. The potential also started the guest on the host's sites, with that atom pushed into a hole or onto the face, and in further holes. Forms that DFT found lower from those are included. Throughout, the perfect crystal included, the guest is an added atom. It may prefer another sort of site, which isn't compared here. A guest beside a vacancy wasn't tried, and a large one may lie lower there. Relaxations ran to 0.015 eV/Å, looser than the program's default, on 4 k-points with a Gaussian smearing of 0.25 eV. Each energy is a single point on 22 k-points, at a smearing of 0.15 eV, with a search for lower electronic states, extrapolated to no smearing. In those the program solves a few k-points and interpolates to the rest, which isn't its default, and the search's trials take a coarser mesh. The other cells' meshes are about as dense. The other methods are such single points on r²SCAN's lowest structures, scaled to their own volume of TiSi2: PBEsol (480 eV, lengths × 0.996) and RPBE (480 eV, lengths × 1.0114). Neighbours are an element's atoms up to 1.25 times as far as its nearest. A segregation energy is a form's energy less that of the guest's lowest form in the perfect crystal, so a negative one means that the boundary binds it. Whether the guest would dissolve or precipitate isn't tested.", "known_errors": "In our tests on 6 cases in conducting compounds, twice the area moved the lowest segregation energy by 0.03 eV on average (3% of the mean size, and at most 0.05 eV), and the change in the work of separation by 0.02 eV on average (2% of the mean size, and at most 0.03 eV). Harder searches on other potentials found a form over 0.05 eV lower, in the bulk or at the boundary, in 1 of 20 random cases, and on the faces in 1 of 20. The wider cells were of NiAl, RuAl and TiN, the searches were in those, ZrN and TaN, and neither had a silicide or an antisite. An added guest in a conducting compound has many forms. ", "lab_check": "Too few measurements could be compared to pass or fail our segregation energies in conducting compounds. Against the only one, a loosely measured free energy in NiAl, r²SCAN bound the guest too strongly, by 438% of the measured size.", "clean_boundary": {"method": "r²SCAN", "crystal": "C54", "disorientation_deg": 88.03, "energy_J_m2": 0.273, "excess_volume_A": 0.12, "work_of_separation_J_m2": 3.71, "roomiest_hole_radius_A": 2.19, "roomiest_hole_radius_in_the_bulk_A": 1.74, "repeat_in_coincidence_cells": 1, "found_by": "A search of 1,394 trials on interatomic potentials, ranked by the learned PET-MAD, varied the grains' slide, the boundary's number of atoms and its repeat, at the crystal's composition. r²SCAN relaxed the lowest candidates, and this is the lowest of those that ended soundly, or the simplest that ties with it."}, "in_the_perfect_crystal": [{"form": "interstitial", "r²SCAN": {"nearest_site_of_the_clean_cell_A": 1.62, "guest_to_neighbours_A": {"Si": [1.79, 1.82], "Ti": [1.82, 1.85]}, "guest_Voronoi_volume_A3": 8.0, "largest_move_of_the_host_A": 0.18, "guest_Bader_charge_e": -0.68}}], "at_the_boundary": [{"form": "interstitial, 0.2 Å from the plane", "such_places_per_nm2": 7.07, "r²SCAN": {"nearest_site_of_the_clean_cell_A": 1.83, "guest_to_neighbours_A": {"Ti": [1.83, 1.85], "Si": [1.92, 2.26]}, "guest_Voronoi_volume_A3": 9.3, "largest_move_of_the_host_A": 0.1, "guest_Bader_charge_e": -0.53, "segregation_energy_eV": -0.45}}, {"form": "interstitial, 1.2 Å from the plane", "such_places_per_nm2": 14.13, "r²SCAN": {"nearest_site_of_the_clean_cell_A": 1.6, "guest_to_neighbours_A": {"Si": [1.77, 1.84], "Ti": [1.84, 1.87]}, "guest_Voronoi_volume_A3": 8.8, "largest_move_of_the_host_A": 0.17, "guest_Bader_charge_e": -0.68, "segregation_energy_eV": -0.05}}, {"form": "interstitial, 3.4 Å from the plane", "such_places_per_nm2": 14.13, "r²SCAN": {"nearest_site_of_the_clean_cell_A": 1.64, "guest_to_neighbours_A": {"Si": [1.8, 1.84], "Ti": [1.83, 1.86]}, "guest_Voronoi_volume_A3": 8.1, "largest_move_of_the_host_A": 0.17, "guest_Bader_charge_e": -0.66, "segregation_energy_eV": -0.01}}, {"form": "interstitial, 1.8 Å from the plane", "such_places_per_nm2": 14.13, "r²SCAN": {"nearest_site_of_the_clean_cell_A": 1.6, "guest_to_neighbours_A": {"Si": [1.76, 1.84], "Ti": [1.83, 1.87]}, "guest_Voronoi_volume_A3": 8.0, "largest_move_of_the_host_A": 0.18, "guest_Bader_charge_e": -0.68, "segregation_energy_eV": 0.07}}, {"form": "interstitial, 1.4 Å from the plane", "such_places_per_nm2": 14.13, "r²SCAN": {"nearest_site_of_the_clean_cell_A": 1.5, "guest_to_neighbours_A": {"Si": [1.71, 1.83], "Ti": [1.83, 1.84]}, "guest_Voronoi_volume_A3": 9.2, "largest_move_of_the_host_A": 0.23, "guest_Bader_charge_e": -0.75, "segregation_energy_eV": 0.11}}, {"form": "interstitial, on the plane", "such_places_per_nm2": 7.07, "r²SCAN": {"nearest_site_of_the_clean_cell_A": 1.8, "guest_to_neighbours_A": {"Ti": [1.78], "Si": [1.94, 1.95, 2.12, 2.12]}, "guest_Voronoi_volume_A3": 9.2, "largest_move_of_the_host_A": 0.08, "guest_Bader_charge_e": -0.47, "segregation_energy_eV": 0.25}}], "lowest_form": {"segregation_energy_eV": {"r²SCAN": -0.45, "PBEsol": -0.47, "RPBE": -0.44}, "agreement": "The methods agree on the sign. In r²SCAN, PBEsol and RPBE the boundary binds the guest. They span 0.03 eV, or 6% of the largest."}, "cohesion": {"method": "The cell is parted at the weakest cut that was found for the clean boundary (others may be as weak) by 13 Å of vacuum, with a dipole correction, and relaxed. The change in the work of separation is the guest's energy on the faces less that in its lowest form at the boundary (Rice and Wang's measure), so a positive one strengthens it and a negative one embrittles it. This is ideal brittle parting, with no plasticity, and it matters only as far as the guest gathers there. r²SCAN relaxed 8 of the potential's forms on the faces.", "lab_check": "Too few measurements could be compared to pass or fail our changes to cohesion in conducting compounds. r²SCAN had the right sign for 0 of 2 guests that mechanical tests find to strengthen NiAl's boundaries, or for 2 of 2 with the guest left where the cut finds it. No other compound was checked.", "doubts": ["Some of these results are doubtful; see the notes after them."], "with_the_guest_in_its_lowest_form_on_or_just_under_either_face": {"form": "added, 0.2 Å beneath the outermost plane of a face", "r²SCAN": {"guest_to_neighbours_A": {"Ti": [1.85, 1.87]}, "largest_move_of_the_host_A": 0.32, "guest_Bader_charge_e": -0.59, "change_in_work_function_eV": 0.09, "segregation_energy_eV": -1.18}, "change_in_work_of_separation_eV_per_guest": {"r²SCAN": -0.73, "PBEsol": -0.56, "RPBE": -0.7}, "at_this_coverage": {"r²SCAN": {"J_m2": -0.1, "percent_of_the_clean_work": -2.8}}, "agreement": "The methods agree on the sign. In r²SCAN, PBEsol and RPBE it lowers the work of separation of the boundary. They span 0.17 eV, or 23% of the largest."}, "with_the_guest_left_where_that_cut_finds_it": {"form": "added, 0.2 Å beneath the outermost plane of a face that ends in Si", "r²SCAN": {"guest_to_neighbours_A": {"Ti": [1.86, 1.88]}, "largest_move_of_the_host_A": 1.39, "guest_Bader_charge_e": -0.59, "change_in_work_function_eV": 0.07, "segregation_energy_eV": -1.09}, "change_in_work_of_separation_eV_per_guest": {"r²SCAN": -0.64, "PBEsol": -0.57, "RPBE": -0.62}, "at_this_coverage": {"r²SCAN": {"J_m2": -0.09, "percent_of_the_clean_work": -2.4}}, "agreement": "The methods agree on the sign. In r²SCAN, PBEsol and RPBE it lowers the work of this parting, which isn't the easiest. They span 0.07 eV, or 11% of the largest."}, "notes_on_the_results": {"doubts": ["Relaxed again without the guest, the host of the lowest form on the faces ends in another form, 0.18 eV below the clean parted cell in r²SCAN. The guest's energies there count from that host. If it takes that form only once the guest has gone, they're too high by as much.", "A form that counts on the faces moves three or more of the host's atoms by over 0.6 Å in this narrow cell, so its energy may depend on the coverage. "]}}, "structure": {"about": "The lowest form at the boundary, relaxed in r²SCAN, in Å, from the guest outwards. The boundary is normal to z.", "cell": [[9.558, 5.923, 0.0], [-9.558, 5.923, 0.0], [0.0, 0.0, 23.911]], "atoms": "H 0.00 0.00 0.00; Ti 1.43 -1.12 0.18; Ti 0.20 1.83 0.18; Si 0.23 -0.11 -1.90; Si 0.23 -0.10 2.24; Si -0.98 -2.12 -0.98; Si -2.21 0.92 -0.98; Si -0.96 -2.10 1.33; Si -2.20 0.91 1.33; Si 2.63 0.91 -0.97; Si 2.62 0.90 1.33; Ti -3.31 -1.13 0.18; Ti -0.95 1.97 -2.85; Ti -2.16 -0.99 -2.84; Si 1.44 2.89 -1.82; Si 1.43 -3.04 -1.81; Ti -0.95 1.97 3.20; Si 1.44 2.89 2.17; Ti 2.60 -0.99 -2.85; Ti -2.16 -0.99 3.20; Si 1.44 -3.04 2.17; Si -0.95 3.86 -0.98; Ti 0.20 -4.11 0.18; Si -0.95 3.86 1.33; Si 1.44 1.05 -3.81; Ti 2.60 -0.99 3.21; Si 0.24 -1.95 -3.82; Si 3.83 -2.06 -0.98; Si 1.43 1.05 4.17; Si 3.84 -2.06 1.34; Si 0.24 -1.94 4.17; Si -3.36 2.91 -1.82; Si -3.35 -3.04 -1.82; Si -4.56 -0.07 -1.81; Si -3.35 2.90 2.18; Si -0.95 0.02 -4.85; Ti -4.59 1.84 0.18; Ti -0.95 -3.97 -2.86; Ti 1.47 4.79 0.18; Si -3.35 -3.03 2.18; Si -4.55 -0.07 2.17; Ti 3.83 1.97 -2.86; Si -3.36 1.04 -3.80; Ti -0.95 -3.96 3.21; Si -0.96 0.02 5.20; Ti 4.97 1.83 0.18; Si 5.01 -0.07 -1.82; Ti 3.83 1.97 3.21; Si -3.36 1.04 4.16; Si 5.01 -0.07 2.17; Si 0.24 4.00 -3.80; Si 0.24 4.00 4.16; Ti 1.43 -0.90 -5.80; Si -2.16 -2.94 -4.85; Si -2.16 2.98 -4.84; Ti 0.24 2.07 -5.80; Si -5.73 -2.07 -0.98; Si 3.82 0.03 -4.85; Si -4.53 -1.92 -3.80; Si -5.73 -2.07 1.33; Si 2.62 -2.94 -4.85; Si 2.62 2.99 -4.85; Ti 6.24 -1.13 0.18; Si -2.16 -2.94 5.20; Si 1.42 -4.89 -3.80; Si -2.16 2.98 5.20; Ti 1.43 -0.89 6.16; Si -4.53 -1.92 4.16; Si 3.82 0.02 5.20; Ti 0.24 2.06 6.16; Si 2.62 -2.94 5.20; Si 2.62 2.99 5.20; Si 1.42 -4.89 4.16; Si 5.01 -1.92 -3.81; Ti -5.73 1.97 -2.85; Ti -3.35 -0.89 -5.80; Si 5.02 -1.93 4.16; Ti -5.73 1.97 3.20; Ti 0.24 -3.86 -5.80; Si -0.96 -1.82 -6.76; Ti -3.35 -0.89 6.15; Si -6.95 0.89 -0.98; Si -6.95 0.89 1.33; Si -2.16 1.15 -6.75; Ti 0.24 -3.86 6.16; Si 2.62 1.14 -6.76; Si 6.20 1.04 -3.80; Si -0.95 -1.82 7.11; Si 7.39 0.89 -0.98; Si -5.74 0.03 -4.85; Si -2.16 1.15 7.11; Si 6.20 1.04 4.16; Si 7.39 0.89 1.33; Ti -6.95 -0.99 -2.85; Ti -4.54 2.06 -5.80; Si 2.62 1.15 7.11; Ti -6.95 -0.99 3.21; Si -5.73 0.02 5.20; Si 0.24 0.13 -7.80; Ti 1.43 5.03 -5.80; Ti -4.54 2.06 6.16; Ti 5.01 2.07 -5.80; Si -0.96 4.11 -6.76; Si 3.82 -1.82 -6.76; Ti 7.39 -0.99 -2.85; Ti 1.43 5.03 6.15; Ti 7.39 -0.99 3.21; Si 0.24 0.13 8.15; Ti 5.02 2.06 6.16; Si -0.95 4.11 7.11; Si 3.82 -1.82 7.11; Si 1.42 -2.83 -7.80; Si 1.42 3.09 -7.80; Ti 6.21 -0.90 -5.80; Si 1.42 -2.83 8.15; Ti 6.21 -0.89 6.15; Si 1.42 3.10 8.15; Si -3.36 -2.83 -7.80; Si -4.53 0.13 -7.80; Si -3.36 3.09 -7.80; Si -5.73 -1.81 -6.76; Ti -2.17 -0.80 -8.75; Ti -0.95 2.16 -8.75; Ti 2.61 -0.80 -8.75; Si -3.36 -2.83 8.15; Si 5.02 0.13 -7.80; Si -5.73 -1.82 7.11; Si -4.53 0.13 8.15; Si -3.36 3.09 8.15; Ti -2.17 -0.80 9.11; Ti -0.94 2.16 9.10; Si -9.33 -0.08 -1.82; Ti 2.61 -0.80 9.11; Ti -0.95 -3.76 -8.75; Si 5.02 0.13 8.15; Si -9.33 -0.07 2.17; Si -6.94 1.14 -6.76; Ti 3.83 2.16 -8.75; Si 8.60 0.02 -4.85; Ti -0.94 -3.76 9.10; Si 0.23 -1.72 -9.79; Si 1.44 1.24 -9.79; Si -6.94 1.15 7.11; Si 8.60 0.02 5.20; Si 7.40 1.14 -6.76; Ti 3.83 2.16 9.10; Si 0.23 -1.72 10.14; Si 1.44 1.24 10.14; Si 7.40 1.15 7.11; Si -3.34 1.24 -9.79; Si 0.23 4.20 -9.79; Si -0.94 0.28 -10.62; Ti -5.72 2.16 -8.75; Si -3.34 1.24 10.14; Si -4.55 -1.72 -9.79; Si 1.44 -4.69 -9.79; Ti -5.72 2.16 9.10; Si 0.23 4.20 10.14; Si -0.94 0.28 10.98; Si 5.01 -1.72 -9.79; Si -2.17 -2.69 -10.62; Ti -6.95 -0.80 -8.75; Si -4.55 -1.72 10.14; Si 1.44 -4.69 10.14; Si 2.61 -2.69 -10.62; Si 3.83 0.28 -10.62; Si -2.17 3.24 -10.62; Si 2.61 3.24 -10.62; Si 5.01 -1.72 10.14; Ti -6.95 -0.80 9.11; Ti 7.39 -0.80 -8.75; Si -2.17 -2.69 10.98; Si 2.61 -2.69 10.98; Si 3.83 0.28 10.98; Si -2.17 3.24 10.98; Si 6.22 1.24 -9.79; Si 2.61 3.24 10.98; Ti 7.39 -0.80 9.11; Ti 1.47 -0.66 -11.78; Si 6.22 1.24 10.14; Ti 0.20 2.30 -11.78; Si -5.72 0.28 -10.62; Si -9.31 0.13 -7.80; Ti -3.31 -0.66 -11.78; Ti 0.20 -3.62 -11.78; Si -9.31 0.13 8.15; Si -5.72 0.28 10.98; Ti -4.58 2.30 -11.78; Ti 4.98 2.30 -11.78; Ti 6.25 -0.66 -11.78; Si 8.61 0.28 -10.62; Si 8.61 0.28 10.98; Ti -8.09 -0.66 -11.78"}, "run_times": ["relaxations with the learned potential PET-MAD, which propose the guest's sites, 4 runs (96 to 192 atoms): 127 to 499 s each on 16 vCPUs (AMD EPYC, Intel Xeon).", "r²SCAN relaxation, 15 runs (96 to 193 atoms): 71 to 731 s each on 8 vCPUs (AMD EPYC).", "r²SCAN single point, with a search for lower electronic states, in the DFT code, 2 runs (96 to 97 atoms): 318 to 368 s each on 8 vCPUs (AMD EPYC).", "PBEsol stresses of the perfect crystal, for its lattice, in the DFT code (6 atoms): 76 s on 16 vCPUs (AMD EPYC).", "PBEsol single point, with a search for lower electronic states, in the DFT code, 2 runs (96 to 97 atoms): 182 to 226 s each on 8 vCPUs (AMD EPYC).", "RPBE stresses of the perfect crystal, for its lattice, in the DFT code (6 atoms): 59 s on 16 vCPUs (AMD EPYC).", "RPBE single point, with a search for lower electronic states, in the DFT code, 2 runs (96 to 97 atoms): 148 to 230 s each on 8 vCPUs (AMD EPYC).", "r²SCAN single point, with a search for lower electronic states, in the DFT code, 5 runs (192 to 193 atoms): 41 to 84 s each on one H100.", "r²SCAN single point, with a search for lower electronic states, in the DFT code, 6 runs (192 to 193 atoms): 36 to 61 s each on one H200.", "PBEsol single point, with a search for lower electronic states, in the DFT code, 3 runs (192 to 193 atoms): 29 to 39 s each on one H100.", "PBEsol single point, with a search for lower electronic states, in the DFT code, 3 runs (192 to 193 atoms): 23 to 40 s each on one H200.", "RPBE single point, with a search for lower electronic states, in the DFT code, 4 runs (192 to 193 atoms): 28 to 40 s each on one H100.", "r²SCAN relaxation, 9 runs (192 to 193 atoms): 18 to 36 s each on one H100.", "r²SCAN relaxation, 7 runs (192 to 193 atoms): 18 to 32 s each on one H200.", "RPBE single point, with a search for lower electronic states, in the DFT code, 2 runs (192 to 193 atoms): 33 to 37 s each on one H200."]}